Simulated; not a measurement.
{"formula": "C6H7BrN2O3Pb", "space_group": "P2_1/c", "property": "orbital make-up of the electronic states", "method": {"name": "r²SCAN+rVV10, with Löwdin's projections of the states", "program": "our DFT code", "known_error": "In our tests on 61 crystals, our DFT code and VASP agreed within 0.05 eV on a centre and 1 point on a share nine times in ten, but another choice of orbitals often changes a share by 10 to 60% of itself, and typically moves a centre by 0.1 eV, or by 0.3 for an early metal's d and 0.7 for a metal's p."}, "notes": ["Our DFT code projects the states on free atoms' orbitals, made orthogonal by Löwdin's method, and our own script averages over energy, so counts and shares are approximate.", "A shell's centre is the mean energy of the middle 80% of its filled states, over all its element's atoms, and its marks are the means around their 10% and 90% points. Its count includes its share of the bonds, so a formally empty shell has one too.", "What a shell has below the lowest energy that is counted, as in the 2s bands of N, O and F, is left out, so its count can be short.", "Energies are from the valence-band top, and states are counted down to −12 eV, or −17 for Pb 6s. A shell may have gaps between its marks, so its centre is a mean and needn't be a level. Weight in a distant band can pull a mark far out, and the centre too.", "The shares of the highest filled and the lowest empty state are means over any states that are degenerate with them. Those within 0.3 eV can differ, since a flatter band nearby can outweigh that state.", "The rest of the states lies in shells that aren't named, such as most elements' outer s, or in no orbital, as between the atoms.", "These states are calculated without spin–orbit coupling, which would split Br 4p and Pb 6p.", "The remaining notes are on the crystal's structure and ground state.", "The gap in r²SCAN+rVV10 is typically 20 to 30% too narrow, by our tests."], "caution": "The crystal's structure or ground state is in some doubt; see the notes after the results.", "values": {"filled_shells": {"Pb 6s": {"electrons_per_atom": 2.0, "centre_eV": -5.67, "lower_mark_eV": -8.3, "upper_mark_eV": -0.5}, "Pb 6p": {"electrons_per_atom": 1.0, "centre_eV": -3.11, "lower_mark_eV": -6.5, "upper_mark_eV": -1.3}, "C 2p": {"electrons_per_atom": 2.4, "centre_eV": -5.64, "lower_mark_eV": -9.4, "upper_mark_eV": -1.8}, "O 2p": {"electrons_per_atom": 4.8, "centre_eV": -3.86, "lower_mark_eV": -7.8, "upper_mark_eV": -1.3}, "N 2p": {"electrons_per_atom": 3.3, "centre_eV": -4.64, "lower_mark_eV": -9.2, "upper_mark_eV": -1.6}, "H 1s": {"electrons_per_atom": 0.6, "centre_eV": -5.99, "lower_mark_eV": -9.4, "upper_mark_eV": -3.5}, "Br 4p": {"electrons_per_atom": 5.5, "centre_eV": -1.37, "lower_mark_eV": -2.8, "upper_mark_eV": -0.7}}, "shares_within_0.3_eV_of_the_valence_band_top_percent": {"Br 4p": 32, "O 2p": 31, "Pb 6s": 22, "C 2p": 4, "N 2p": 4, "Pb 6p": 3, "the rest": 4}, "shares_within_0.3_eV_of_the_conduction_band_bottom_percent": {"N 2p": 47, "C 2p": 40, "O 2p": 6, "H 1s": 2, "Pb 6p": 1, "the rest": 4}, "shares_of_the_highest_filled_state_percent": {"O 2p": 31, "Br 4p": 30, "Pb 6s": 23, "C 2p": 5, "N 2p": 4, "Pb 6p": 3, "the rest": 4}, "shares_of_the_lowest_empty_state_percent": {"N 2p": 51, "C 2p": 37, "O 2p": 4, "H 1s": 2, "Pb 6p": 1, "the rest": 4}}, "structure": {"cell": {"a": 7.499, "b": 6.69, "c": 18.807, "beta": 96.97}, "sites": [["Pb", "4e", 0.2022, 0.2328, 0.2174], ["C", "4e", 0.038, 0.0861, 0.8611], ["C", "4e", 0.132, 0.2306, 0.393], ["C", "4e", 0.1467, 0.1944, 0.4662], ["C", "4e", 0.2732, 0.5665, 0.877], ["C", "4e", 0.2844, 0.6065, 0.9505], ["C", "4e", 0.3624, 0.7054, 0.4829], ["O", "4e", 0.0187, 0.0704, 0.7929], ["O", "4e", 0.0185, 0.039, 0.0981], ["O", "4e", 0.2337, 0.5459, 0.1387], ["N", "4e", 0.1979, 0.1002, 0.3492], ["N", "4e", 0.2223, 0.0276, 0.4943], ["H", "4e", 0.0954, 0.1992, 1.0023], ["H", "4e", 0.237, -0.0262, 0.5867], ["H", "4e", 0.2574, 0.6191, 0.5047], ["H", "4e", 0.3263, 0.6711, 0.8406], ["H", "4e", 0.3149, 0.6554, 0.1542], ["H", "4e", 0.4208, 0.6147, 0.4436], ["H", "4e", 0.4647, 0.7384, 0.5279], ["Br", "4e", 0.491, 0.5616, 0.6885]], "relaxed_in": "r²SCAN+rVV10", "starting_structure": "a measured one from the Crystallography Open Database"}, "ground_state": {"method": "r²SCAN+rVV10", "program": "our DFT code", "energy_above_hull_meV_per_atom": 172, "magnetic_order": "none"}, "notes_on_the_results": {"notes": ["The remaining notes are on the crystal's structure and ground state.", "The crystal's relaxation moved far from the starting structure."]}, "run_times": {"this_property": ["Our DFT code, r²SCAN+rVV10 single point with density of states (80 atoms, 48 k-points, 216-point k-mesh for the density of states): 4.1 min on 16 vCPUs (AMD EPYC)."]}}